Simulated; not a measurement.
{"formula": "CaZnSbH", "space_group": "P3m1", "property": "effective masses", "method": {"name": "r²SCAN without spin–orbit coupling or phonons, as the bare bands' conductivity masses, averaged over each edge's carriers at 300 K", "program": "The DFT code and BoltzTraP2 26.3.1", "known_error": "In our tests against HSE06 with spin–orbit coupling, r²SCAN's mean masses were 8% off for the electrons of 12 semiconductors and 13% off for the holes of nine, which were mostly too light."}, "notes": ["A carrier's mass is the harmonic mean over directions.", "The distance to the next band is the least at one k-point, among the states within 0.1 eV of the edge.", "Spin–orbit coupling on its heavy atoms can change the masses markedly.", "Spin–orbit coupling splits a degenerate valence top, and can make the holes' density-of-states mass lighter.", "Coordinates of k are in the reciprocal axes of the conventional cell.", "The remaining notes are on the crystal's structure and ground state.", "The gap in r²SCAN is typically 20 to 30% too narrow, by our tests.", "With spin–orbit coupling a gap in r²SCAN is usually too narrow, so it needn't be nearer the real one than the gap without."], "values": {"electron_mass_mₑ": 0.26, "electron_masses_by_direction_mₑ": {"in the ab plane": 0.21, "along c": 0.55}, "electron_density_of_states_mass_mₑ": 1.1, "effective_density_of_conduction_states_at_300_K_per_cm3": 2.9e+19, "conduction_bottom_at": "near k = (0.46, 0, 0.2)", "distance_to_the_next_conduction_band_eV": 0.68, "hole_mass_mₑ": 0.29, "hole_masses_by_direction_mₑ": {"in the ab plane": 0.21, "along c": 1.1}, "hole_density_of_states_mass_mₑ": 0.55, "effective_density_of_valence_states_at_300_K_per_cm3": 1e+19, "valence_top_at": "A", "distance_to_the_next_valence_band_eV": 0.0}, "structure": {"cell": {"a": 4.332, "c": 4.825}, "sites": [["Ca", "1a", 0, 0, 0], ["Zn", "1b", "1/3", "2/3", 0.3966], ["Sb", "1c", "2/3", "1/3", 0.5559], ["H", "1b", "1/3", "2/3", 0.0502]], "relaxed_in": "r²SCAN", "starting_structure": "a calculated one from the Alexandria database"}, "ground_state": {"method": "r²SCAN", "program": "dft", "energy_above_hull_meV_per_atom": 0, "magnetic_order": "none"}, "notes_on_the_results": {"notes": ["Two bands meet at the valence top, to within 5 meV."]}, "run_times": {"this_property": ["r²SCAN single point with band energies, 6 runs (4 atoms, 135 k-points): from 5 s (bands at 1 k-point) to 27 s (bands at 239 k-points) on 4 vCPUs (Intel Xeon), summing to 1.7 min.", "BoltzTraP2, band interpolation and Boltzmann transport (4 atoms, 4 bands, 570 irreducible k-points): 15 s on 4 vCPUs (AMD EPYC).", "Together these used 7.7 vCPU-minutes."]}}